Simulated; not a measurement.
{"formula": "Mg2TeSe", "space_group": "I-42d", "property": "relaxed structure and formation energy", "method": {"name": "r²SCAN+rVV10", "program": "dft", "known_error": "On compounds with a large volume per atom in our tests, it missed measured formation enthalpies by 0.06 eV per atom and volumes by 1.7% on average. Its competing phases and elements may have used any of our builds. Put on one zero, their energies agreed within 0.13 meV per atom in nine of ten, but about one magnetic run in fifty ended in another state."}, "notes": ["A learned potential took the relaxation's first steps, and DFT finished it. No distortion of lower symmetry was looked for, except any that an order of spins or orbitals brings, so the crystal may be unstable against one.", "The values with spin–orbit coupling rest on a further run, with no atom moved. All the others leave it out.", "The hull is built from a list of measured and predicted phases of these elements, in the same method. Most of those were relaxed by a learned potential and then loosely by DFT, which in a few left the potential's cell as it was.", "The formation energy is relative to hcp Mg, trigonal Te and trigonal Se.", "The gap in r²SCAN+rVV10 is typically 20 to 30% too narrow, by our tests.", "With spin–orbit coupling a gap in r²SCAN+rVV10 is usually too narrow, so it needn't be nearer the real one than the gap without."], "values": {"formation_energy_eV_per_atom": -1.229, "energy_above_hull_meV_per_atom": 22, "cohesive_energy_eV_per_atom": 3.44, "band_gap_eV": 3.0, "gap_is_direct": true, "least_direct_gap_eV": 3.0, "density_g_per_cm3": 3.59, "volume_Å3_per_atom": 29.48, "magnetic_order": "none", "formation_energy_with_spin_orbit_eV_per_atom": -1.223, "band_gap_with_spin_orbit_eV": 2.83, "least_direct_gap_with_spin_orbit_eV": 2.83, "dimensions_of_bonding": 3, "is_polar": false, "nearest_neighbours_Å": {"Mg–Se": 2.58, "Mg–Te": 2.78}, "neighbours": {"Mg": "2 Se at 2.58 Å and 2 Te at 2.78 Å [MgSe₂Te₂ tetrahedron, angles 104 to 115°]", "Te": "4 Mg at 2.78 Å", "Se": "4 Mg at 2.58 Å"}, "lowest_mixture_of_other_formulas": [{"formula": "MgSe", "space_group": "Fm-3m", "share_of_atoms": 0.5, "formation_energy_eV_per_atom": -1.473, "structure_is_from": "the Materials Project"}, {"formula": "MgTe", "space_group": "P6_3mc", "share_of_atoms": 0.5, "formation_energy_eV_per_atom": -1.029, "structure_is_from": "the Materials Project"}], "energy_above_that_mixture_meV_per_atom": 22}, "structure": {"cell": {"a": 6.189, "c": 12.314}, "sites": [["Mg", "8d", 0.2773, 0.25, 0.125], ["Te", "4a", 0, 0, 0], ["Se", "4b", 0, 0, 0.5]], "relaxed_in": "r²SCAN+rVV10", "before_relaxation": {"source": "a calculated one from the Alexandria database", "space_group": "I-42d", "cell": {"a": 6.262, "c": 12.449}, "sites": [["Mg", "8d", 0.2769, 0.25, 0.125], ["Te", "4a", 0, 0, 0], ["Se", "4b", 0, 0, 0.5]]}}, "notes_on_the_results": {"notes": ["Through its 2 Te and 2 Se, Mg shares corners with 12 Mg (Mg–Se/Te–Mg 107 to 113°).", "An estimate puts this formula's other structure higher. It rests on a stored DFT result in the DFT code's r²SCAN, shifted by a fit to the scale of the DFT code's r²SCAN+rVV10. Only the shift depends on a structure that a learned potential relaxed. The nearest is in space group R3m, and is estimated to lie about 15 meV per atom higher.", "The relaxed crystal is itself among the listed phases, one from Alexandria.", "No moments survive from a start with parallel spins.", "The band gap is direct, at Γ."]}, "run_times": {"relaxation_and_ground_state": ["The learned potential PET-MAD, first guess at the structure, which DFT may not use (8 atoms): 12 s on 4 vCPUs (AMD EPYC).", "r²SCAN+rVV10 single point, 3 runs (8 atoms): from 7 s (32 k-points) to 12 s (36 k-points, spin-polarised) on 4 vCPUs (AMD EPYC), summing to 29 s.", "r²SCAN+rVV10 relaxation (8 atoms, 36 k-points, 4 steps): 13 s on 4 vCPUs (AMD EPYC).", "r²SCAN+rVV10 single point with band energies, 2 runs (8 atoms, 36 k-points): 7 s (bands at 9 k-points) and 14 s (bands at 49 k-points) on 4 vCPUs (AMD EPYC).", "r²SCAN+rVV10+SOC single point with band energies, 2 runs (8 atoms, 32 k-points): 9 s (bands at 9 k-points) and 11 s (with a search for the band edges over many further k-points) on 16 vCPUs (AMD EPYC).", "Together these used 10 vCPU-minutes."]}}